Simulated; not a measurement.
{"formula": "PdSiTe4", "space_group": "Cmc2_1", "property": "Bader charges", "method": {"name": "r²SCAN+rVV10, with Bader's analysis of the density", "program": "our DFT code", "known_error": "In our tests on over 100 crystals, our DFT code's and VASP's mean charges of an element differed by 0.01 e in the median, and by about 0.3 e at most, in perchlorates, where our DFT code's match a calculation with all the electrons."}, "notes": ["Sites are numbered by element in the order of the structure's list, and are given only where an element's atoms differ by 0.05 e or more.", "A Bader charge is not an oxidation state: in a salt it's usually smaller, and in an alloy it also counts how the atoms share the space.", "Our own script averages the atoms' charges, and gives any maximum of the density on a bond between two like atoms of a non-metal or metalloid to those atoms.", "Electrons between the atoms, as in an electride, count as an atom's unless the density has a maximum there.", "The values leave out spin–orbit coupling."], "values": {"mean_charges_e": {"Pd": -0.34, "Si": 0.72, "Te": -0.1}, "charges_of_unlike_sites_e": {"Te1": -0.29, "Te2": 0.03, "Te3": -0.01, "Te4": -0.11}, "mean_basin_volumes_Å3": {"Pd": 19.1, "Si": 16.6, "Te": 33.2}}, "structure": {"cell": {"a": 4.027, "b": 15.914, "c": 10.525}, "sites": [["Pd", "4a", 0, 0.1936, 0], ["Si", "4a", 0, 0.2602, 0.1975], ["Te", "4a", 0, 0.1372, 0.7487], ["Te", "4a", 0, 0.1965, 0.4269], ["Te", "4a", 0, 0.415, 0.5621], ["Te", "4a", 0, 0.4433, 0.8189]], "relaxed_in": "r²SCAN+rVV10", "starting_structure": "a calculated one from the Open Quantum Materials Database"}, "ground_state": {"method": "r²SCAN+rVV10", "program": "our DFT code", "energy_above_hull_meV_per_atom": 84, "magnetic_order": "none"}, "run_times": {"this_property": ["Our DFT code, r²SCAN+rVV10 single point with Bader charges (12 atoms, 288 k-points): 18 s on 16 vCPUs (AMD EPYC)."]}}